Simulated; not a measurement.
{"formula": "CaMg2As2", "space_group": "P-3m1", "property": "Seebeck coefficient against doping and temperature", "of": {"carriers": "electrons"}, "method": {"name": "Boltzmann equation at a constant relaxation time, on HSE06's bands with spin–orbit coupling, as our own script fitted them to its levels and r²SCAN's", "program": "The DFT code and BoltzTraP2 26.3.1"}, "notes": ["BoltzTraP2 interpolated the bands from 546 k-points that symmetry leaves distinct, and misses further points near the edges by about 1 meV.", "Each mass is that of one parabolic band with as many electrons and the same conductivity or Seebeck coefficient.", "The values without an axis are for grains of all orientations side by side.", "While one sign of carrier conducts, the coefficient depends on how the relaxation time changes with energy, and not on its length. The second set of values has scattering in proportion to the density of states, which in doped crystals missed measurements by more, nearly always falling short, and sometimes had the wrong sign.", "The highest power factor is sought among the dopings of 10¹⁷ to 10²¹ per cm³ that give the coefficient the carriers' own sign, and leave the Fermi level within 0.5 eV of the gap.", "Doping only moves the Fermi level in the static crystal's bands, which is crude at 10²¹ per cm³. Phonon drag and polarons are left out, and whether the crystal can be so doped or so heated isn't calculated.", "The remaining notes are on the crystal's structure and ground state.", "The gap in r²SCAN is typically 20 to 30% too narrow, by our tests."], "caution": "Some of these results are doubtful; see the notes after them.", "structure": {"cell": {"a": 4.347, "c": 7.117}, "sites": [["Ca", "1a", 0, 0, 0], ["Mg", "2d", "1/3", "2/3", 0.3662], ["As", "2d", "1/3", "2/3", 0.7492]], "relaxed_in": "r²SCAN", "starting_structure": "a measured one from the Crystallography Open Database"}, "values": {"net_doping_per_cm3": [1e+18, 1e+19, 1e+20, 1e+21], "seebeck_coefficient_microvolt_per_K": {"300 K": [-548, -351, -166, -39], "600 K": [-633, -435, -240, -76], "900 K": [-679, -481, -284, -105]}, "seebeck_coefficient_with_scattering_by_density_of_states_microvolt_per_K": {"300 K": [-496, -301, -131, -28], "600 K": [-593, -395, -206, -57], "900 K": [-643, -445, -251, -81]}, "seebeck_coefficient_by_axis_microvolt_per_K": {"a": {"300 K": [-547, -350, -165, -37], "600 K": [-630, -432, -238, -72], "900 K": [-675, -477, -281, -102]}, "c": {"300 K": [-561, -365, -187, -58], "600 K": [-668, -470, -276, -102], "900 K": [-718, -519, -322, -129]}}, "conductivity_over_relaxation_time_1e18_per_ohm_m_s": {"300 K": [0.075, 0.75, 7.4, 68], "600 K": [0.072, 0.72, 7.2, 67], "900 K": [0.07, 0.7, 7.0, 66]}, "conductivity_over_relaxation_time_by_axis_1e18_per_ohm_m_s": {"a": {"300 K": [0.11, 1.1, 10, 92], "600 K": [0.1, 1.0, 10, 90], "900 K": [0.097, 0.97, 9.6, 88]}, "c": {"300 K": [0.013, 0.13, 1.3, 21], "600 K": [0.015, 0.15, 1.6, 22], "900 K": [0.018, 0.18, 1.8, 22]}}, "undoped_seebeck_coefficient_microvolt_per_K": {"900 K": -321}, "undoped_seebeck_coefficient_with_scattering_by_density_of_states_microvolt_per_K": {"900 K": 316}, "undoped_seebeck_coefficient_by_axis_microvolt_per_K": {"a": {"900 K": -647}, "c": {"900 K": 670}}, "undoped_conductivity_over_relaxation_time_1e18_per_ohm_m_s": {"900 K": 0.0001}, "undoped_conductivity_over_relaxation_time_by_axis_1e18_per_ohm_m_s": {"a": {"900 K": 0.00012}, "c": {"900 K": 7.6e-05}}, "undoped_carriers_of_each_sign_per_cm3": {"900 K": 910000000000000.0}, "fermi_level_above_the_conduction_band_bottom_eV": {"300 K": [-0.1, -0.04, 0.04, 0.24], "600 K": [-0.25, -0.13, 0.0, 0.23], "900 K": [-0.43, -0.25, -0.06, 0.22]}, "conductivity_mass_in_electron_masses": {"300 K": [0.38, 0.38, 0.38, 0.41], "600 K": [0.39, 0.39, 0.39, 0.42], "900 K": [0.4, 0.4, 0.4, 0.43]}, "seebeck_mass_in_electron_masses": {"300 K": [1.5, 1.5, 1.5, 1.3], "600 K": [1.5, 1.5, 1.5, 1.3], "900 K": [1.4, 1.4, 1.4, 1.3]}, "highest_power_factor_over_relaxation_time_1e10_W_per_m_K2_s": {"300 K": 21, "600 K": 50, "900 K": 81}, "doping_at_that_power_factor_per_cm3": {"300 K": 1e+20, "600 K": 3e+20, "900 K": 5e+20}, "seebeck_coefficient_at_that_power_factor_microvolt_per_K": {"300 K": -139, "600 K": -150, "900 K": -157}, "gap_of_these_bands_eV": 1.84}, "ground_state": {"method": "r²SCAN", "program": "dft", "energy_above_hull_meV_per_atom": 0, "magnetic_order": "none"}, "notes_on_the_results": {"notes": ["The bands are r²SCAN's, corrected by a fit to HSE06's own levels at 46 k-points. Near the edges the fit misses a point that is left out of it by about 3 meV, on average.", "The bands have a gap of 1.84 eV, against a gap of 1.61 eV in r²SCAN with spin–orbit coupling.", "Within 0.3 eV of their bottom, the conduction bands have minima at M (3 valleys). Valleys with a barrier of under 15 meV between them count as one.", "The undoped values hang on the gap, and the coefficient above all on the assumption that electrons and holes have the same relaxation time. At 900 K the two sets disagree even in its sign, so the bands alone don't settle it. At 900 K they hold only for a perfect crystal, since a real one's defects can outnumber so few carriers. At 900 K the coefficient can be tens of μV/K off, since the sums count no state over 18 kT from the Fermi level. At 300 and 600 K the gap is too wide for the sums to give them."], "on_the_method": {"known_error": "In our only tests with gaps over 1 eV in r²SCAN, on three oxides and TiCoSb, whose gaps reach 2.2 eV, it fell short of all 14 measured coefficients, typically by a third."}}, "run_times": {"this_property": ["r²SCAN+SOC single point with band energies, 5 runs (5 atoms, 108 k-points): from 8 s (bands at 54 k-points) to 15 s (bands at 174 k-points) on 16 vCPUs (AMD EPYC), summing to 58 s.", "r²SCAN+SOC single point with band energies, 3 runs (5 atoms, 108 k-points): from 10 s (bands at 4 k-points) to 13 s (bands at 11 k-points) on 4 vCPUs (AMD EPYC), summing to 35 s.", "Gaussian-process model of a hybrid's correction to the bands, 3 runs: 1 to 2 s each on 4 vCPUs (AMD EPYC), summing to 4 s.", "HSE06+SOC single point with band energies, 2 runs (5 atoms, 75 k-points, light settings): 65 s (bands at 19 k-points) and 69 s (bands at 15 k-points) on 16 vCPUs (AMD EPYC).", "BoltzTraP2, band interpolation and Boltzmann transport (5 atoms, 6 bands, 546 irreducible k-points): 28 s on 4 vCPUs (AMD EPYC).", "BoltzTraP2, band interpolation and search for valleys (5 atoms, 6 bands, 546 irreducible k-points): 26 s on 4 vCPUs (AMD EPYC).", "Together these used 57 vCPU-minutes."]}}